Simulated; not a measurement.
{"formula": "Ti2Ni2Ir2ZnAl", "space_group": "P-4m2", "property": "Mössbauer parameters", "of": {"nucleus": "193Ir"}, "method": {"name": "r²SCAN", "program": "dft", "known_error": "These runs use's own PAW data, which differ from the ground state's."}, "notes": ["Spin–orbit coupling is left out, which can move the gradients at and beside Ir. In our tests it moved some heavy elements' by next to nothing, and Bi's in Bi₂Se₃ by over half."], "caution": "The crystal's structure or ground state is in some doubt; see the notes after the results.", "values": {"sites": {"Ir": {"isomer_shift_mm_per_s": 1.06, "quadrupole_splitting_mm_per_s": -0.23, "Vzz_1e21_V_per_m2": -1.49, "asymmetry": 0.1, "Vzz_axis": "along c"}}}, "structure": {"cell": {"a": 3.962, "c": 6.818}, "sites": [["Ti", "1a", 0, 0, 0], ["Ti", "1c", 0.5, 0.5, 0.5], ["Ni", "2g", 0, 0.5, 0.2488], ["Ir", "2g", 0, 0.5, 0.7437], ["Zn", "1b", 0.5, 0.5, 0], ["Al", "1d", 0, 0, 0.5]], "relaxed_in": "r²SCAN", "starting_structure": "a calculated one from the Open Quantum Materials Database"}, "ground_state": {"method": "r²SCAN", "program": "dft", "energy_above_hull_meV_per_atom": 11, "magnetic_order": "none"}, "notes_on_the_results": {"notes": ["The parameters are for atoms at rest. Velocities are for the γ ray of 73 keV. The splitting has the sign of eQVzz, for the ground level's tabulated quadrupole moment Q of +751 mb (Stone, IAEA, INDC(NDS)-0833, 2021).", "By Löwdin's projections in the DFT code, Ir's d orbitals hold 8.16 electrons, and dxy + dx²−y² − (dxz + dyz)/2 − dz² is −0.02, with z along the axis of Vzz. These counts move charge from anions to cations, so they compare only between sites with like neighbours, and to about 0.03 electron. A positive imbalance makes Vzz more positive, but uneven p orbitals, which aren't counted, often outweigh it.", "The isomer shift is against Ir metal, from the density at the nucleus by a straight line that is fitted to the measured shifts of 7 sites. So few sites make the known error itself unsure, and five of them are complex ions, which we calculated in salts of our own choice.", "The remaining notes are on the crystal's structure and ground state.", "The crystal's relaxation moved far from the starting structure."]}, "run_times": {"this_property": ["r²SCAN single point with electric field gradients (8 atoms, 3,600 k-points): 61 s on 4 vCPUs (Intel Xeon).", "r²SCAN single point with electric field gradients on a coarser k-mesh as a check (8 atoms, 1,728 k-points): 1.9 min on 4 vCPUs (Intel Xeon).", "r²SCAN single point (8 atoms, 810 k-points): 34 s on 4 vCPUs (AMD EPYC).", "Together these used 14 vCPU-minutes."]}}